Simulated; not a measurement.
{"material": "amorphous SiO₂/largely crystalline HfO₂ with an oxide layer of 50% C and 50% Ca", "family": "dipole layers between amorphous silica and largely crystalline hafnia", "design": {"dopant": "C", "codopant": "Ca", "share": 50}, "added_cations_1e14_per_cm2": {"C": 3.63, "Ca": 3.63}, "method": "Learned potentials made this structure. NEP89 quenched the two films, and PET-MAD relaxed them, and then, with every mass set to 25 u, melted the middle of the stack at 5000 K, held it at 3200 K for 4.5 ps, cooled it to 1400 K in 9 ps and then to 100 K, and relaxed it. r²SCAN at 500 eV (PAW, Γ point, dipole correction) then relaxed it for up to 12 steps, towards 0.12 eV/Å. Atoms tagged 0 stayed where the potentials put them, and those tagged 2 moved as one body. The undoped stacks' and crystalline oxides' values were calculated beforehand in the DFT code, with the same PAW files. A threshold shift is the vacuum step of a blank, which is the same stack with a layer of HfO₂, less this stack's. In trials with C alone, no chain of bonds joined the silica to the hafnia in 12 of 16 cells. The shift of such a cell is that of two separate faces with the oxide between them, and not of a bonded gate stack. About half of the carbon was free CO₂.", "check_against_measurements": "This method missed its check: for six elements, differences between mean shifts were 0.32 V off, where 0.25 was allowed and predicting no change gives 0.44. That supports a large change's direction, and not its size. The other quantities are unchecked. No measured shift was compared for C. No measured shift was compared for Ca.", "limits": "There is no silicon channel, gate metal or fixed charge, and the layer was put at the interface by hand. The potentials have no explicit long-range electrostatics. PET-MAD's energies favour large dipoles more than r²SCAN's do, so it probably exaggerates differences between layers. The slab's free faces can set its gap. The melt's height is fixed by an assumed volume for each oxide, which the added thickness mostly repeats.", "note": "This is one small glass. Its step scatters from glass to glass by 0.6 to 1.2 V, depending on the layer, so only the mean of many is a prediction. A state's shares are as the DFT code divides it among the atoms, and another division would give other shares.", "zero_of_the_shifts": "The blank only adds HfO₂ to HfO₂, which should shift nothing, yet its vacuum step lies 0.26 ± 0.05 V from that of the stack with no layer, for an unknown cause. So the zero of these shifts is unsure by about that much, and those from the blank were mostly more negative than the measured ones.", "threshold_shift_of_all_cells_V": {"mean": -0.777, "standard_error": 0.092, "cells": 124, "mean_from_the_stack_with_no_layer": -0.517}, "r2SCAN": {"vacuum_step_hafnia_less_silica_eV": -1.272, "slab_gap_eV": 4.417, "highest_filled_state_shares": {"O": 0.95, "Si": 0.04, "Hf": 0.0, "C": 0.0, "Ca": 0.01}, "lowest_empty_state_shares": {"O": 0.39, "Si": 0.0, "Hf": 0.61, "C": 0.0, "Ca": 0.0}, "threshold_shift_V": -0.317, "largest_force_left_eV_per_angstrom": 0.083, "dopants": {"C": {"effective_coordination_number": 2.73, "oxygen_bond_angstrom": 1.252, "share_of_its_oxygens_on_Si": 0.0, "share_of_its_oxygens_on_Hf": 0.73}, "Ca": {"effective_coordination_number": 4.63, "oxygen_bond_angstrom": 2.325, "share_of_its_oxygens_on_Si": 0.37, "share_of_its_oxygens_on_Hf": 0.63}}, "Si_O_Si_bridges": 45, "oxygens_on_one_Si": 6, "O_O_bonds": 0}, "structure_from_the_learned_potentials": {"cell_angstrom": [10.5, 10.5, 30.0], "elements": "O Si O O Si O O O O O O O Si Si O O Si Si O O Si O O O O O O Si Si O Si Si O Si Si Si O Si O O O Si Si O O O O O Si Si O O Si Si O O O O O O Si O O O O Si O O O O Si O O O O Hf O O Hf O O O O O O O Hf O O O O O O Hf O O O O Hf O O O Hf Hf O O Hf Hf O O O O O O O O Hf O Hf O Hf Hf O Hf O Hf O Hf O Hf Hf O Hf O O Hf O Hf Hf O O Hf O Hf O O O O O O O C Ca Ca O C O O O Ca C O Ca C", "tags": "11101010001001110000010010011111101100010101111100010010000101001011001012222211221111222121212211221211112221111112122212222121211121212221121111111111111111111111", "positions_angstrom": [[3.699, 1.817, 9.458], [1.728, 7.715, 12.01], [0.012, 1.67, 10.77], [10.174, 3.996, 5.495], [4.269, 0.883, 10.743], [6.128, 1.006, 5.973], [5.835, 1.312, 10.59], [4.032, 7.667, 8.596], [0.287, 7.834, 7.811], [8.171, 8.088, 8.16], [2.957, 8.09, 13.04], [9.475, 1.37, 5.886], [5.433, 10.312, 6.867], [3.513, 3.422, 9.624], [9.806, 8.459, 10.13], [8.942, 10.27, 11.806], [9.619, 8.668, 8.56], [2.504, 10.096, 7.128], [2.319, 4.42, 5.873], [2.261, 8.677, 6.326], [0.765, 8.012, 6.266], [6.824, 7.093, 10.188], [1.303, 0.606, 6.756], [10.314, 9.224, 5.655], [8.358, 7.667, 12.213], [5.412, 8.695, 6.549], [7.575, 3.194, 5.797], [0.897, 5.073, 13.195], [4.33, 7.227, 13.172], [4.123, 5.966, 12.155], [6.904, 7.058, 11.793], [8.901, 1.278, 11.126], [10.072, 4.204, 10.125], [4.936, 7.294, 7.292], [5.118, 4.692, 12.098], [0.576, 3.182, 10.85], [6.409, 2.52, 8.099], [6.594, 1.3, 9.16], [6.242, 6.45, 7.739], [2.051, 3.53, 10.327], [8.523, 5.543, 8.719], [9.475, 8.763, 11.678], [10.264, 0.127, 6.54], [8.137, 1.209, 9.678], [0.542, 3.595, 12.432], [1.27, 6.172, 12.058], [6.672, 5.413, 12.139], [5.743, 7.866, 12.616], [9.132, 2.937, 6.203], [0.816, 5.0, 6.127], [6.099, 10.469, 8.35], [2.278, 7.97, 10.524], [6.217, 2.586, 6.474], [9.75, 4.507, 8.592], [4.666, 3.968, 10.707], [9.269, 3.171, 7.807], [0.504, 5.069, 7.725], [4.152, 6.164, 6.415], [0.719, 6.55, 5.563], [4.257, 9.745, 10.497], [3.755, 4.588, 6.646], [2.277, 4.612, 13.895], [2.544, 9.824, 8.721], [3.454, 4.271, 8.21], [0.414, 8.599, 12.435], [7.463, 6.754, 8.732], [3.588, 1.28, 12.111], [8.321, 2.328, 12.147], [3.888, 0.28, 6.726], [4.923, 3.544, 6.147], [3.339, 8.755, 9.606], [9.679, 10.195, 8.002], [3.648, 0.778, 20.68], [2.737, 2.462, 22.485], [0.012, 2.454, 22.68], [4.142, 7.703, 22.975], [2.77, 0.705, 24.436], [8.021, 0.706, 24.437], [3.851, 4.8, 15.13], [3.989, 9.527, 18.803], [0.005, 5.95, 22.684], [8.015, 4.204, 24.451], [8.466, 1.762, 18.526], [8.635, 4.114, 20.75], [0.98, 1.511, 19.695], [1.155, 9.894, 19.097], [9.388, 4.2, 22.976], [2.766, 4.202, 24.446], [0.331, 0.699, 24.495], [5.931, 2.62, 19.393], [2.729, 5.948, 22.488], [3.101, 2.693, 15.529], [7.979, 5.948, 22.49], [4.946, 4.243, 18.654], [7.988, 2.464, 22.49], [0.012, 9.448, 22.676], [9.048, 0.684, 20.91], [1.398, 4.386, 20.408], [1.479, 2.453, 24.068], [8.018, 7.701, 24.441], [9.102, 9.372, 18.534], [5.577, 7.708, 24.505], [2.632, 5.948, 20.392], [1.742, 2.883, 16.905], [1.084, 0.979, 17.546], [3.984, 4.174, 20.776], [4.142, 4.204, 22.975], [6.73, 2.456, 24.072], [5.258, 9.453, 22.684], [6.65, 9.612, 18.61], [6.823, 7.724, 20.521], [5.128, 4.205, 16.609], [1.54, 0.096, 14.584], [6.51, 0.522, 20.639], [3.922, 7.693, 20.871], [0.327, 7.702, 24.5], [2.478, 2.764, 20.427], [5.581, 0.704, 24.498], [9.393, 7.699, 22.972], [5.574, 4.204, 24.504], [7.959, 6.017, 20.264], [4.147, 0.706, 22.972], [2.766, 7.701, 24.443], [6.725, 5.954, 24.076], [5.263, 2.457, 22.682], [7.863, 9.427, 20.369], [5.255, 5.956, 22.689], [2.798, 9.303, 20.349], [2.736, 9.452, 22.487], [10.308, 7.808, 18.945], [7.988, 0.289, 17.466], [6.404, 5.454, 19.144], [1.478, 9.449, 24.068], [1.503, 7.62, 20.081], [7.988, 9.452, 22.488], [7.822, 2.259, 20.376], [0.324, 4.2, 24.502], [9.398, 0.701, 22.97], [6.728, 9.453, 24.07], [9.356, 7.821, 20.795], [1.047, 6.684, 17.508], [1.474, 5.948, 24.072], [3.719, 5.879, 18.75], [5.275, 0.617, 19.06], [2.28, 5.081, 16.524], [0.031, 2.536, 15.547], [8.331, 2.894, 15.208], [5.046, 3.91, 13.557], [4.458, 6.649, 14.678], [10.116, 5.422, 14.021], [3.113, 2.852, 18.446], [0.974, 9.774, 15.179], [5.961, 2.436, 15.438], [8.518, 4.163, 13.207], [9.081, 6.361, 18.692], [1.056, 0.637, 18.775], [9.048, 0.88, 15.788], [0.537, 4.482, 17.634], [0.424, 8.957, 15.776], [2.249, 2.189, 13.467], [9.308, 2.134, 15.517], [6.104, 1.005, 17.103], [5.302, 7.596, 18.927], [1.238, 5.478, 17.245]]}, "structure_after_r2SCAN": {"cell_angstrom": [10.5, 10.5, 30.0], "elements": "O Si O O Si O O O O O O O Si Si O O Si Si O O Si O O O O O O Si Si O Si Si O Si Si Si O Si O O O Si Si O O O O O Si Si O O Si Si O O O O O O Si O O O O Si O O O O Si O O O O Hf O O Hf O O O O O O O Hf O O O O O O Hf O O O O Hf O O O Hf Hf O O Hf Hf O O O O O O O O Hf O Hf O Hf Hf O Hf O Hf O Hf O Hf Hf O Hf O O Hf O Hf Hf O O Hf O Hf O O O O O O O C Ca Ca O C O O O Ca C O Ca C", "tags": "11101010001001110000010010011111101100010101111100010010000101001011001012222211221111222121212211221211112221111112122212222121211121212221121111111111111111111111", "positions_angstrom": [[3.714, 1.798, 9.417], [1.781, 7.657, 12.014], [0.032, 1.669, 10.744], [10.174, 3.996, 5.495], [4.266, 0.866, 10.707], [6.128, 1.006, 5.973], [5.834, 1.306, 10.59], [4.032, 7.667, 8.596], [0.287, 7.834, 7.811], [8.171, 8.088, 8.16], [3.026, 7.984, 13.042], [9.475, 1.37, 5.886], [5.433, 10.312, 6.867], [3.544, 3.405, 9.601], [9.829, 8.46, 10.127], [9.009, 10.273, 11.817], [9.619, 8.668, 8.56], [2.504, 10.096, 7.128], [2.319, 4.42, 5.873], [2.261, 8.677, 6.326], [0.765, 8.012, 6.266], [6.84, 7.13, 10.183], [1.303, 0.606, 6.756], [10.314, 9.224, 5.655], [8.415, 7.665, 12.215], [5.412, 8.695, 6.549], [7.575, 3.194, 5.797], [1.025, 4.994, 13.207], [4.4, 7.115, 13.157], [4.235, 5.89, 12.093], [6.968, 7.046, 11.781], [8.926, 1.276, 11.113], [10.11, 4.209, 10.114], [4.936, 7.294, 7.292], [5.254, 4.633, 11.988], [0.61, 3.178, 10.829], [6.409, 2.52, 8.099], [6.594, 1.3, 9.16], [6.242, 6.45, 7.739], [2.102, 3.516, 10.349], [8.523, 5.543, 8.719], [9.531, 8.761, 11.676], [10.264, 0.127, 6.54], [8.137, 1.19, 9.681], [0.533, 3.573, 12.412], [1.346, 6.112, 12.071], [6.788, 5.392, 12.061], [5.807, 7.809, 12.645], [9.132, 2.937, 6.203], [0.816, 5.0, 6.127], [6.099, 10.469, 8.35], [2.303, 7.949, 10.528], [6.217, 2.586, 6.474], [9.75, 4.507, 8.592], [4.763, 3.944, 10.6], [9.269, 3.171, 7.807], [0.504, 5.069, 7.725], [4.152, 6.164, 6.415], [0.719, 6.55, 5.563], [4.279, 9.727, 10.48], [3.755, 4.588, 6.646], [2.423, 4.431, 13.781], [2.544, 9.824, 8.721], [3.454, 4.271, 8.21], [0.47, 8.555, 12.426], [7.463, 6.754, 8.732], [3.55, 1.254, 12.055], [8.339, 2.328, 12.129], [3.888, 0.28, 6.726], [4.923, 3.544, 6.147], [3.341, 8.75, 9.6], [9.679, 10.195, 8.002], [3.946, 0.514, 20.451], [3.038, 2.195, 22.245], [0.312, 2.187, 22.439], [4.442, 7.436, 22.735], [3.07, 0.438, 24.196], [8.321, 0.438, 24.196], [4.053, 4.554, 14.974], [4.278, 9.27, 18.573], [0.306, 5.683, 22.444], [8.316, 3.937, 24.21], [8.745, 1.441, 18.268], [8.94, 3.847, 20.507], [1.274, 1.3, 19.397], [1.418, 9.64, 18.924], [9.688, 3.934, 22.735], [3.066, 3.935, 24.205], [0.631, 0.432, 24.254], [6.253, 2.362, 19.161], [3.029, 5.681, 22.248], [3.296, 2.452, 15.331], [8.279, 5.681, 22.249], [5.252, 3.974, 18.424], [8.288, 2.197, 22.249], [0.312, 9.181, 22.436], [9.361, 0.415, 20.663], [1.715, 4.108, 20.156], [1.779, 2.186, 23.827], [8.318, 7.434, 24.2], [9.383, 9.103, 18.271], [5.877, 7.441, 24.265], [2.935, 5.681, 20.151], [2.0, 2.603, 16.757], [1.396, 0.642, 17.291], [4.292, 3.899, 20.531], [4.442, 3.938, 22.734], [7.03, 2.189, 23.832], [5.558, 9.186, 22.443], [6.936, 9.36, 18.374], [7.132, 7.464, 20.277], [5.389, 3.911, 16.377], [1.704, -0.195, 14.485], [6.812, 0.266, 20.406], [4.221, 7.422, 20.626], [0.627, 7.435, 24.26], [2.79, 2.486, 20.201], [5.882, 0.438, 24.257], [9.694, 7.432, 22.732], [5.874, 3.937, 24.264], [8.254, 5.749, 20.021], [4.447, 0.439, 22.731], [3.066, 7.434, 24.202], [7.026, 5.686, 23.835], [5.563, 2.19, 22.442], [8.161, 9.174, 20.128], [5.555, 5.689, 22.448], [3.094, 9.027, 20.112], [3.036, 9.185, 22.246], [10.589, 7.553, 18.713], [8.261, -0.009, 17.192], [6.705, 5.191, 18.9], [1.778, 9.182, 23.827], [1.807, 7.341, 19.829], [8.288, 9.185, 22.248], [8.139, 1.99, 20.118], [0.624, 3.933, 24.261], [9.698, 0.434, 22.73], [7.028, 9.186, 23.829], [9.668, 7.564, 20.559], [1.296, 6.402, 17.303], [1.774, 5.681, 23.831], [4.028, 5.606, 18.513], [5.574, 0.364, 18.822], [2.547, 4.793, 16.403], [0.32, 2.276, 15.308], [8.609, 2.658, 15.064], [5.247, 3.793, 13.399], [4.547, 6.472, 14.631], [10.301, 5.355, 14.11], [3.446, 2.545, 18.223], [1.122, 9.473, 15.052], [6.159, 2.13, 15.163], [8.666, 4.151, 13.23], [9.352, 6.117, 18.448], [1.344, 0.365, 18.536], [9.338, 0.616, 15.518], [0.758, 4.198, 17.44], [0.563, 8.632, 15.613], [2.122, 2.003, 13.422], [9.581, 1.881, 15.3], [6.38, 0.745, 16.85], [5.613, 7.34, 18.682], [1.472, 5.189, 17.063]]}, "run_times": ["melt and quench of 2 cells with the learned potential PET-MAD, 64 runs (164 atoms): 2,156 to 4,932 s each on 4 vCPUs (AMD EPYC, Intel Xeon).", "r²SCAN relaxation, 125 runs (164 atoms): 141 to 1,114 s each on 16 vCPUs (AMD EPYC, Intel Xeon).", "HSE06 single point, 4 runs (164 atoms): 451 to 696 s each on 16 vCPUs (AMD EPYC)."]}